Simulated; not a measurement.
{"title": "A matched pair for the selective deposition of HfO₂: Hf(NEtMe)₄, with no inhibitor, on Cu(111) and on H-terminated SiC", "precursor": "Hf(NEtMe)₄ [tetrakis(ethylmethylamido)hafnium]", "series": ["Selective deposition: each precursor, with no inhibitor, on two surfaces. The first is bare Cu(111), and the second is 4H-SiC(0001), with one H on each top Si atom", "Selective deposition: Hf(NEtMe)₄ [tetrakis(ethylmethylamido)hafnium], with no inhibitor, on two surfaces. The first is bare Cu(111), and the second is each member in turn"], "method": "Plane-wave PAW DFT, on periodic slabs. Learned potentials quenched any glass and proposed the poses and paths, and r²SCAN+rVV10 refined the lowest, so it gives the structures, bond lengths and charges. The other functionals' energies are single points on those structures, with hybrids only where the slab has a gap. A lower pose or path may exist, and only a few sorts of first reaction were searched.", "known_errors": "Such calculations failed our test of whether they predict a measured selectivity. A kinetic rule, which we fixed beforehand, turned their energies into a call of growth on one surface, on the other, or with no selectivity. It was right for 22 of 50 published cases (44%), where always saying “no selectivity” is right for 25. Of the 25 selective cases it got 6 and had 3 backwards, and it called 9 of the other 25 selective. Where all the functionals agreed it was right for 19 of 38. On 24 further cases it got 11, as does that same guess. This tests the slabs, the energies and that rule together, and says nothing of any one energy's accuracy. The simpler comparisons of rates that are given here weren't tested themselves, and neither they nor the methods' agreement should be read as a forecast of whether or where a film grows. Each surface is one small, ideal patch, which is taken to stay as it is. A rate is that of the most reactive site that was found, however scarce, so a face with few such sites can seem as reactive as one with many. Steps, grain boundaries, dirt, later reactions, the precursor's decomposition in the gas and the growth of nuclei are left out, so a ratio of first steps' rates isn't a film's selectivity. This method's transition states missed our check against measurements: r²SCAN+rVV10 put 18 of 19, mostly of small molecules on silicon and metals, lower against the gas than experiments do, and was off by 0.38 eV on average (76% of their mean size, or 3.7 decades in a rate at 250 °C), and rev-vdW-DF2 by 0.30 eV (59%). A second check judged r²SCAN+rVV10's mean errors by pass marks that we fixed beforehand. Its measurements are mostly of small molecules, and its desorptions mostly of weakly bound ones, near 200 K. The 55 free-energy barriers to desorption from metals were 22% off, mostly too high, which passes, but is no better than guessing one value for all (rev-vdW-DF2 was 30% off, mostly too low, and misses). Without Au and Ag r²SCAN+rVV10's error is 32%, which would miss. The 31 on bare oxides and graphite were 18% off, which passes (rev-vdW-DF2 was 29% off, and misses). The 20 prefactors of desorption were 1.5 decades off, mostly too high, which only just passes, but is no better than guessing one value for all. The 16 free-energy barriers to a first reaction on metals were 26% off, mostly too low, which misses (rev-vdW-DF2 was 26% off, mostly too low, and misses). The 14 free-energy barriers to a layer's decomposition on metals were 51% off, mostly too high, which misses, and is no better than guessing one value for all (rev-vdW-DF2 was 50% off, and misses). The worst was four times too high, in a perfect layer that left its fragments no free site, and 3 more layers gave no value. The 10 chances that a precursor reacts at a collision were 4.2 decades off, too high in 8, which misses, and is no better than guessing one value for all (rev-vdW-DF2 was 4.0 decades off, too high in 8, and misses). About half of those references are our estimates from the dose that saturates a face, whereas the calculation is for its best site. The 12 chances that H₂ or CH₄ reacts at a collision with a metal were 1.6 decades off, too high in 12, which passes (rev-vdW-DF2 was 1.0 decades off, too high in 10, and passes). The 43 full layers' densities were 27% off, which misses. On metals the outcome was right for 42 of 43 molecules that react on heating, and 18 of 27 that leave whole, which misses. Another 5 of its slowest cases hadn't ended. No rate was checked for a precursor of Mo, Ru or Hf, on a native oxide, or for any precursor on a layer.", "definitions": "Energies are electronic ones, in eV, with no zero-point term. A binding energy, a top and a reaction energy count from the surface and the molecule apart, and are negative where they lie lower. A reaction's top is its highest saddle, or what stands in for one, and its products may lie higher still. Its barrier is that top above the whole molecule's bound state, as it's given. No barrier was searched between that state and the gas or a path's start, so the desorption barrier is taken as the binding's size. A reaction's values are those of the site where its path was followed, and its product may lie lower at another. A table of the fastest reaction's rates takes each method's own fastest at each temperature. A star marks what is bound to the surface, and ·H a molecule or ligand that has taken up a hydrogen.", "rates": {"about": "Rates are by transition-state theory, from each named method's energies on r²SCAN+rVV10's structures, with a value for each temperature. The spread is the range of the methods' logarithms. rev-vdW-DF2 and optB88-vdW are close kin, so their agreement shows little. Gases are ideal, with their translation, rigid rotation, symmetry number and spin. Calculated vibrations are r²SCAN+rVV10's harmonic ones, of the whole molecule and of the surface's light atoms that it engages. A small imaginary one counts as real, and any under 50 cm⁻¹ is raised to that. Estimated vibrations come from a rule of ours, which turns a gas's rigid motions into soft vibrations and is fitted to calculated ones, so their prefactors are only typical ones. On 919 calculated states, most of them outside that fit, it misses the free energy's thermal part by 12% on average (about 13-fold in a rate at 280 °C), and by far more with bulky ligands, so it's shifted to match a like calculated state where there is one. Every site is taken to cover 0.2 nm², to match the calculated one, to ignore its neighbours and to trap each molecule that strikes it while it's empty. Desorption follows from that by detailed balance. “At once” marks a constant over kT/h, about 10¹³ s⁻¹, where this theory fails and no spread is given. A reaction's rate is how fast an unreacted site is converted for good, if that were its only reaction. A product can fall back until its by-product leaves, or until a further step uses it up, which is assumed to take a second. Only the time that a site spends unreacted is counted, so a rate can exceed that step's. An H atom that splits off an arriving molecule on a metal is assumed not to return. The rate includes the wait for a molecule, so it can't exceed the collisions, and methods that all reach that limit may still differ on the barrier. Tunnelling, other conformers and a weakly bound molecule's free gliding are left out, so the spread isn't the whole error. These are single steps on an ideal face, and not rates of growth.", "celsius": [150, 250, 350], "pressures_Pa": {"precursor": 10}}, "surfaces": {"Cu(111)": {"is": "bare Cu(111)", "work_function_eV": {"r²SCAN+rVV10": 4.94}}, "H-terminated SiC": {"is": "4H-SiC(0001), with one H on each top Si atom", "note": "It ends on a hexagonally stacked bilayer, which is one of this polytype's two sorts of terrace.", "slab's_band_edges_from_the_vacuum_eV": {"r²SCAN+rVV10": {"highest_filled": -6.13, "lowest_empty": -2.81}, "HSE06-D3(BJ)": {"highest_filled": -6.5, "lowest_empty": -2.59}}}}, "precursor_on_the_clean_surfaces": {"Cu(111)": {"cell": "1.48 nm², 108 atoms before the gas, 3×3 k-points and 510 eV", "whole_molecule": {"held_by": "3 bonds between its Hf and the face's Cu and 2 bonds between its N and the face's Cu", "shortest_distances_Å": {"its Hf to the face's Cu": 3.02, "its N to the face's Cu": 2.22}, "its_most_stretched_bond": "Hf–N, by 4%", "bader_charge_of_the_bound_molecule_e": 0.11, "binding_energy_eV": {"r²SCAN+rVV10": -1.93, "rev-vdW-DF2": -1.32, "optB88-vdW": -1.54, "spread": "0.61 eV (32%)"}, "vibrations": "calculated", "desorption": {"log10_prefactor_per_second_at_250_C": 21.7, "log10_rate_constant_per_second": {"r²SCAN+rVV10": [-0.3, 3.9, 6.7], "rev-vdW-DF2": [6.9, 9.7, 11.6], "optB88-vdW": [4.3, 7.7, 9.9], "spread": [7.2, 5.8, 4.9]}}}, "fastest_reaction_by_r²SCAN+rVV10_at_250_C": {"equation": "Hf(NEtMe)₄ → C₁₂H₃₁HfN₄* + H*, by C–H scission", "doubts": ["Some of these results are doubtful; see the notes after them."], "sort": "scission of one of its C–H bonds", "lengths_at_its_top_Å": {"C–H, parting": 1.64}, "bader_charge_of_the_gas's_atoms_at_its_end_e": 0.3, "barrier_eV": {"r²SCAN+rVV10": 0.6, "rev-vdW-DF2": 0.56, "optB88-vdW": 0.61, "spread": "0.05 eV (8%)"}, "top_eV": {"r²SCAN+rVV10": -1.33, "rev-vdW-DF2": -0.76, "optB88-vdW": -0.93, "spread": "0.57 eV (43%)"}, "reaction_energy_eV": {"r²SCAN+rVV10": -1.64, "rev-vdW-DF2": -1.05, "optB88-vdW": -1.23, "spread": "0.59 eV (36%)"}, "vibrations": "calculated and estimated", "log10_prefactor_per_second_at_250_C": 13.6, "notes_on_the_results": {"doubts": ["By r²SCAN+rVV10 at 250 °C its H could return within a second, so its rate holds only if that H is carried off."]}}, "log10_rate_of_the_fastest_reaction_per_site_per_second": {"r²SCAN+rVV10": [4.1, 4.1, 4.0], "rev-vdW-DF2": [4.1, 3.6, 2.6], "optB88-vdW": [4.1, 4.0, 3.7], "spread": [0.0, 0.5, 1.4]}, "other_reactions": [{"equation": "Hf(NEtMe)₄ → Hf(NEtMe)₃* + NEtMe*", "doubts": ["Some of these results are doubtful; see the notes after them."], "r²SCAN+rVV10": {"top_eV": -1.52, "reaction_energy_eV": -2.09}, "notes_on_the_results": {"doubts": ["At 250 °C its product mostly falls back.", "Its reaction energy is that of a lower form of the product, to which no way was calculated."]}}]}, "H-terminated SiC": {"cell": "1.56 nm², 190 atoms before the gas, 1×1 k-points and 510 eV", "whole_molecule": {"held_by": "no bond or hydrogen bond, going by distances", "shortest_distances_Å": {"its H to the face's H": 2.24}, "bader_charge_of_the_bound_molecule_e": -0.01, "binding_energy_eV": {"r²SCAN+rVV10": -0.65, "rev-vdW-DF2": -0.62, "optB88-vdW": -0.89, "HSE06-D3(BJ)": -0.85, "ωB97M-V": -0.81, "spread": "0.27 eV (42%)"}, "vibrations": "calculated", "desorption": {"log10_rate_constant_per_second": {"r²SCAN+rVV10": [12.4, "at once", "at once"], "rev-vdW-DF2": [12.7, "at once", "at once"], "optB88-vdW": [9.5, 11.3, 12.5], "HSE06-D3(BJ)": [9.9, 11.7, 12.8], "ωB97M-V": [10.5, 12.1, "at once"], "spread": [3.2, null, null]}}}, "fastest_reaction_by_r²SCAN+rVV10_at_250_C": {"equation": "Si–H* + Hf(NEtMe)₄ → Si–Hf(NEtMe)₃* + HNEtMe", "doubts": ["Some of these results are doubtful; see the notes after them."], "sort": "exchange of its NEtMe with the face's Si–H", "lengths_at_its_top_Å": {"Si–H, parting": 3.75, "H–N, forming": 1.02, "Hf–Si, forming": 3.26}, "barrier_eV": {"r²SCAN+rVV10": 1.67, "rev-vdW-DF2": 1.66, "optB88-vdW": 1.65, "HSE06-D3(BJ)": 1.51, "ωB97M-V": 1.54, "spread": "0.16 eV (10%)"}, "top_eV": {"r²SCAN+rVV10": 1.02, "rev-vdW-DF2": 1.03, "optB88-vdW": 0.76, "HSE06-D3(BJ)": 0.65, "ωB97M-V": 0.73, "spread": "0.38 eV (37%)"}, "reaction_energy_with_the_by_product_in_the_gas_eV": {"r²SCAN+rVV10": 0.69, "rev-vdW-DF2": 0.64, "optB88-vdW": 0.51, "HSE06-D3(BJ)": 0.26, "ωB97M-V": 0.48, "spread": "0.43 eV (62%)"}, "the_same_with_the_product_settled_to_a_lower_form_which_the_rates_do_not_use_eV": {"r²SCAN+rVV10": 0.35, "rev-vdW-DF2": 0.3, "optB88-vdW": 0.15, "HSE06-D3(BJ)": -0.11, "ωB97M-V": 0.12, "spread": "0.46 eV (131%)"}, "desorption_barrier_of_the_by_product_eV": {"r²SCAN+rVV10": 0.46, "rev-vdW-DF2": 0.44, "optB88-vdW": 0.61, "HSE06-D3(BJ)": 0.5, "ωB97M-V": 0.53, "spread": "0.17 eV (37%)"}, "vibrations": "calculated", "log10_prefactor_per_second_at_250_C": 10.2, "notes_on_the_results": {"doubts": ["Another proposed path, which might be lower, came to nothing in DFT.", "Its saddle is very loose, or another motion's."]}}, "log10_rate_of_the_fastest_reaction_per_site_per_second": {"r²SCAN+rVV10": [-20.0, -17.1, -15.1], "rev-vdW-DF2": [-20.1, -17.2, -15.3], "optB88-vdW": [-16.9, -14.6, -13.0], "HSE06-D3(BJ)": [-15.6, -13.6, -12.2], "ωB97M-V": [-16.6, -14.3, -12.8], "spread": [4.5, 3.6, 3.1]}, "other_reactions": [{"equation": "Si–H* + Hf(NEtMe)₄ → Si–NEtMe* + HfH(NEtMe)₃", "doubts": ["Some of these results are doubtful; see the notes after them."], "r²SCAN+rVV10": {"top_eV": 1.92, "reaction_energy_with_the_by_product_in_the_gas_eV": 0.86}, "notes_on_the_results": {"doubts": ["Another proposed path, which might be lower, came to nothing in DFT.", "A path with a saddle 0.12 eV lower was passed over, for its poorer product or its other stages."]}}]}}, "comparison": {"about": "These are calculated steps on ideal slabs, and no forecast of whether or where a film grows, even where the methods agree. A rule that we built on such steps called 22 of 50 published cases of selective deposition rightly (44%), where always saying “no selectivity” gets 25. What follows comes from the same states as the rates above. The precursor's uptake is how often an empty site gains it for at least a second. Where the bound molecule stays that long, every collision is assumed to count, less any that a calculated saddle before that state turns back. Otherwise it's the collisions times the chance of its likeliest reaction that leaves its central atom there. It has a range where a product can fall back or carry that atom off, or where the whole molecule, if it ignored its neighbours, would fill most sites but leaves within a second, as the further step that uses that state up takes a second or no time. Where r²SCAN+rVV10 has a by-product leave within that second, its calculated exit is the further step, and gives no range.", "log10_of_the_precursor's_uptake_on_Cu(111)_over_that_on_H-terminated SiC": {"r²SCAN+rVV10": [24.1, 21.2, 19.2], "rev-vdW-DF2": [24.2, 20.9, 17.8], "optB88-vdW": [21.0, 18.6, 16.7], "spread": [3.2, 2.6, 2.5]}, "at_250_C": "By r²SCAN+rVV10, on Cu(111) the precursor is taken up by reacting (Hf(NEtMe)₄ → C₁₂H₃₁HfN₄* + H*, by C–H scission), at about 10^4 s⁻¹. On Cu(111) that holds only if the H that it loses doesn't return. On H-terminated SiC the precursor is taken up by reacting (Si–H* + Hf(NEtMe)₄ → Si–Hf(NEtMe)₃* + HNEtMe), at under 10^-10 s⁻¹. On H-terminated SiC that reaction may have an easier way than the one that is given, so the rate may be too low. Its calculated uptake is at least tenfold faster on Cu(111) by all 3 methods."}, "run_times": {"about": "Measured hours of all the calculations that this pair draws on, most of which other records share. A card is a GPU.", "programs": ["dft", "dft", "PET-MAD-S 1.6.0", "dft-python", "simple-dftd3 1.7"], "r²SCAN+rVV10": {"core_hours": 1286.36}, "rev-vdW-DF2": {"core_hours": 60.58}, "optB88-vdW": {"core_hours": 52.97}, "HSE06-D3(BJ)": {"core_hours": 21.08}, "ωB97M-V": {"core_hours": 117.18}, "searches, and other runs": {"core_hours": 290.54, "card_hours": 0.1}}}